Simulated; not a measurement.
{"formula": "Bi3O4F", "space_group": "P2/c", "property": "Seebeck coefficient against doping and temperature", "of": {"carriers": "holes"}, "method": {"name": "Boltzmann equation at a constant relaxation time, on HSE06's bands with spin–orbit coupling, as our own script fitted them to its levels and r²SCAN's", "program": "The DFT code and BoltzTraP2 26.3.1", "known_error": "In our only tests with gaps over 1 eV in r²SCAN, on three oxides and TiCoSb, whose gaps reach 2.2 eV, it fell short of all 14 measured coefficients, typically by a third. Our checks add no k-points between the lines that a note describes, so a value can occasionally be off by several times what they show, above all where many bands cross near an edge, as in a supercell."}, "notes": ["Each mass is that of one parabolic band with as many holes and the same conductivity or Seebeck coefficient.", "The values without an axis are for grains of all orientations side by side. In so low a symmetry the axes are the conductivity's principal ones, which are found anew at each doping and temperature.", "While one sign of carrier conducts, the coefficient depends on how the relaxation time changes with energy, and not on its length. The second set of values has scattering in proportion to the density of states, which in doped crystals missed measurements by more, nearly always falling short, and sometimes had the wrong sign.", "The highest power factor is sought among the dopings of 10¹⁷ to 10²¹ per cm³ that give the coefficient the carriers' own sign, and leave the Fermi level within 0.5 eV of the gap.", "Doping only moves the Fermi level in the static crystal's bands, which is crude at 10²¹ per cm³. Phonon drag and polarons are left out, and whether the crystal can be so doped or so heated isn't calculated.", "The remaining notes are on the crystal's structure and ground state.", "With spin–orbit coupling a gap in r²SCAN is usually too narrow, so it needn't be nearer the real one than the gap without."], "caution": "The crystal's structure or ground state is in some doubt; see the notes after the results.", "structure": {"cell": {"a": 9.195, "b": 5.624, "c": 5.659, "beta": 98.47}, "sites": [["Bi", "2e", 0, 0.2003, 0.25], ["Bi", "4g", 0.3105, 0.2906, 0.8671], ["O", "4g", 0.1305, 0.082, 0.949], ["O", "4g", 0.2134, 0.4336, 0.534], ["F", "2f", 0.5, 0.3896, 0.25]], "relaxed_in": "r²SCAN", "starting_structure": "a calculated one from the Materials Project"}, "values": {"net_doping_per_cm3": [1e+18, 1e+19, 1e+20, 1e+21], "seebeck_coefficient_microvolt_per_K": {"300 K": [603, 405, 213, 54], "600 K": [677, 479, 282, 96], "900 K": [714, 516, 318, 124]}, "seebeck_coefficient_with_scattering_by_density_of_states_microvolt_per_K": {"300 K": [559, 362, 178, 46], "600 K": [650, 452, 258, 82], "900 K": [692, 493, 296, 106]}, "seebeck_coefficient_by_axis_microvolt_per_K": {"best conducting": {"300 K": [604, 407, 215, 54], "600 K": [678, 480, 282, 96], "900 K": [714, 515, 317, 122]}, "second": {"300 K": [617, 419, 226, 59], "600 K": [687, 488, 291, 98], "900 K": [719, 520, 322, 123]}, "third": {"300 K": [572, 374, 182, 49], "600 K": [653, 455, 260, 96], "900 K": [706, 508, 312, 136]}}, "conductivity_over_relaxation_time_1e18_per_ohm_m_s": {"300 K": [0.014, 0.14, 1.4, 12], "600 K": [0.013, 0.13, 1.3, 11], "900 K": [0.012, 0.12, 1.2, 11]}, "conductivity_over_relaxation_time_by_axis_1e18_per_ohm_m_s": {"best conducting": {"300 K": [0.027, 0.27, 2.7, 24], "600 K": [0.025, 0.25, 2.5, 23], "900 K": [0.023, 0.23, 2.3, 21]}, "second": {"300 K": [0.0086, 0.086, 0.88, 8.8], "600 K": [0.0087, 0.087, 0.87, 8.4], "900 K": [0.0083, 0.083, 0.83, 7.7]}, "third": {"300 K": [0.0056, 0.055, 0.5, 2.9], "600 K": [0.004, 0.04, 0.38, 2.9], "900 K": [0.0034, 0.034, 0.33, 2.9]}}, "fermi_level_below_the_valence_band_top_eV": {"300 K": [-0.12, -0.06, 0.01, 0.15], "600 K": [-0.29, -0.17, -0.04, 0.14], "900 K": [-0.48, -0.3, -0.11, 0.12]}, "conductivity_mass_in_electron_masses": {"300 K": [2.0, 2.0, 2.1, 2.4], "600 K": [2.2, 2.2, 2.2, 2.5], "900 K": [2.4, 2.4, 2.4, 2.7]}, "seebeck_mass_in_electron_masses": {"300 K": [2.3, 2.3, 2.3, 1.8], "600 K": [2.1, 2.1, 2.0, 1.7], "900 K": [1.8, 1.8, 1.8, 1.6]}, "highest_power_factor_over_relaxation_time_1e10_W_per_m_K2_s": {"300 K": 6.8, "600 K": 14, "900 K": 18}, "doping_at_that_power_factor_per_cm3": {"300 K": 2e+20, "600 K": 4e+20, "900 K": 5e+20}, "seebeck_coefficient_at_that_power_factor_microvolt_per_K": {"300 K": 154, "600 K": 168, "900 K": 178}, "gap_of_these_bands_eV": 3.18}, "ground_state": {"method": "r²SCAN", "program": "dft", "energy_above_hull_meV_per_atom": 14, "magnetic_order": "none"}, "notes_on_the_results": {"notes": ["The bands are r²SCAN's, corrected by a fit to HSE06's own levels at 36 k-points. Near the edges the fit misses a point that is left out of it by about 3 meV, on average.", "The bands have a gap of 3.18 eV, against a gap of 2.56 eV in r²SCAN with spin–orbit coupling.", "Within 0.3 eV of their top, the valence bands have maxima at the zone-boundary point k = (0.5, 0.5, 0) (one valley). Here k is in the reciprocal axes of the conventional cell. Valleys with a barrier of under 15 meV between them count as one. Where two bands cross, the interpolation can make the crossing look like a valley.", "The sums count the calculated bands' states within 1.2 eV of the band edges, with BoltzTraP2's limit on the Fermi function's argument (fd._FD_XMAX) set to 60. For the second set, our script finds the mean squared velocity at each energy in bins of 0.005 meV, on up to eight randomly shifted k-meshes.", "BoltzTraP2 interpolated the bands from 974 k-points that symmetry leaves distinct, and misses further points near the edges by about 1 meV. The crystal's lattice planes lie up to 9.1 Å apart, so each k-point near a band edge was put on a line of 16 across the zone, at right angles to those planes. As a check, the sums were repeated with lines of half as many, and with a Fourier series that is smoother from one line to the next, each time with other random shifts. That changes the given tables of Seebeck coefficients and conductivities by 1% or less, with a coefficient's size taken as at least 86 μV/K and at most 500.", "The remaining notes are on the crystal's structure and ground state.", "Learned potentials relaxed some other structures of this formula and put them higher, and DFT didn't calculate them, so one may still be lower.", "Without spin–orbit coupling, a wide gap in r²SCAN of an oxide of Bi is typically within about 10% of the measured edge of absorption."]}, "run_times": {"this_property": ["r²SCAN+SOC single point with band energies, 6 runs (16 atoms, 36 k-points): from 12 s (bands at 6 k-points) to 35 s (bands at 63 k-points) on 16 vCPUs (AMD EPYC), summing to 2.5 min.", "Gaussian-process model of a hybrid's correction to the bands, 3 runs: 1 s each on 4 vCPUs (Intel Xeon), summing to 3 s.", "HSE06+SOC single point with band energies, 2 runs (16 atoms, 12 k-points, light settings): 98 s (bands at 12 k-points) and 2.2 min (bands at 18 k-points) on 16 vCPUs (AMD EPYC).", "r²SCAN+SOC single point with band energies, 9 runs (16 atoms, 36 k-points): from 32 s to 8.0 min (both of those: bands at 90 k-points) on 16 vCPUs (Intel Xeon), summing to 24 min.", "BoltzTraP2, band interpolation and Boltzmann transport, 3 runs (16 atoms, 8 bands): from 16 s (491 irreducible k-points) to 22 s (974 irreducible k-points) on 4 vCPUs (AMD EPYC), summing to 59 s.", "BoltzTraP2, band interpolation and search for valleys (16 atoms, 8 bands, 171 irreducible k-points): 4 s on 4 vCPUs (AMD EPYC).", "Together these used 8.2 vCPU-hours."]}}